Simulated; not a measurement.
{"formula": "Ca3Al3TaSi2O14", "space_group": "P321", "property": "Seebeck coefficient against doping and temperature", "of": {"carriers": "holes"}, "method": {"name": "Boltzmann equation at a constant relaxation time, on HSE06's bands with spin–orbit coupling, as our own script fitted them to its levels and r²SCAN's", "program": "The DFT code and BoltzTraP2 26.3.1", "known_error": "In our only tests with gaps over 1 eV in r²SCAN, on three oxides and TiCoSb, whose gaps reach 2.2 eV, it fell short of all 14 measured coefficients, typically by a third."}, "notes": ["BoltzTraP2 interpolated the bands from 53 k-points that symmetry leaves distinct, and misses further points near the edges by about 3 meV.", "Each mass is that of one parabolic band with as many holes and the same conductivity or Seebeck coefficient.", "The values without an axis are for grains of all orientations side by side.", "While one sign of carrier conducts, the coefficient depends on how the relaxation time changes with energy, and not on its length. The second set of values has scattering in proportion to the density of states, which in doped crystals missed measurements by more, nearly always falling short, and sometimes had the wrong sign.", "Doping only moves the Fermi level in the static crystal's bands, which is crude at 10²¹ per cm³. Phonon drag and polarons are left out, and whether the crystal can be so doped or so heated isn't calculated.", "The remaining notes are on the crystal's structure and ground state.", "In a wide-gap oxide of Ti, V, Nb, Ta, Mo or W, the gap in r²SCAN is typically 0 to 15% below the measured edge of absorption, by our tests."], "caution": "Some of these results are doubtful; see the notes after them.", "values": {"net_doping_per_cm3": [1e+18, 1e+19, 1e+20, 1e+21], "seebeck_coefficient_microvolt_per_K": {"300 K": [738, 540, 346, 167], "600 K": [807, 608, 410, 212], "900 K": [840, 642, 443, 245]}, "seebeck_coefficient_with_scattering_by_density_of_states_microvolt_per_K": {"300 K": [618, 420, 230, 93], "600 K": [747, 549, 352, 167], "900 K": [799, 601, 403, 209]}, "seebeck_coefficient_by_axis_microvolt_per_K": {"a": {"300 K": [680, 482, 288, 115], "600 K": [784, 585, 388, 199], "900 K": [844, 646, 449, 256]}, "c": {"300 K": [764, 566, 370, 182], "600 K": [813, 615, 416, 216], "900 K": [839, 640, 442, 242]}}, "conductivity_over_relaxation_time_1e18_per_ohm_m_s": {"300 K": [0.0063, 0.063, 0.61, 5.2], "600 K": [0.004, 0.04, 0.4, 3.6], "900 K": [0.003, 0.03, 0.3, 2.8]}, "conductivity_over_relaxation_time_by_axis_1e18_per_ohm_m_s": {"a": {"300 K": [0.0029, 0.029, 0.27, 1.8], "600 K": [0.0013, 0.013, 0.13, 1.1], "900 K": [0.00093, 0.0093, 0.092, 0.86]}, "c": {"300 K": [0.013, 0.13, 1.3, 12], "600 K": [0.0094, 0.094, 0.93, 8.8], "900 K": [0.0071, 0.071, 0.7, 6.7]}}, "fermi_level_below_the_valence_band_top_eV": {"300 K": [-0.15, -0.09, -0.03, 0.04], "600 K": [-0.37, -0.25, -0.14, -0.01], "900 K": [-0.61, -0.44, -0.26, -0.07]}, "conductivity_mass_in_electron_masses": {"300 K": [4.5, 4.5, 4.6, 5.4], "600 K": [7.1, 7.1, 7.1, 7.7], "900 K": [9.5, 9.5, 9.5, 10]}, "seebeck_mass_in_electron_masses": {"300 K": [6.7, 6.7, 6.8, 7.1], "600 K": [5.7, 5.7, 5.6, 5.3], "900 K": [4.9, 4.9, 4.9, 4.7]}, "highest_power_factor_over_relaxation_time_1e10_W_per_m_K2_s": {"300 K": 14, "600 K": 16, "900 K": 17}, "doping_at_that_power_factor_per_cm3": {"300 K": 9e+20, "600 K": 1e+21, "900 K": 1e+21}, "seebeck_coefficient_at_that_power_factor_microvolt_per_K": {"300 K": 172, "600 K": 212, "900 K": 245}, "gap_of_these_bands_eV": 6.38}, "structure": {"cell": {"a": 8.019, "c": 4.909}, "sites": [["Ca", "3e", 0.4231, 0, 0], ["Al", "3f", 0.7428, 0, 0.5], ["Ta", "1a", 0, 0, 0], ["Si", "2d", "1/3", "2/3", 0.4559], ["O", "2d", "1/3", "2/3", 0.7814], ["O", "6g", 0.0917, 0.2269, 0.7586], ["O", "6g", 0.1551, 0.6834, 0.3198]], "relaxed_in": "r²SCAN", "starting_structure": "a calculated one from the Materials Cloud three-dimensional crystals database, as copied in the data set Massive Atomic Diversity"}, "ground_state": {"method": "r²SCAN", "program": "dft", "energy_above_hull_meV_per_atom": 13, "magnetic_order": "none"}, "notes_on_the_results": {"notes": ["The bands are r²SCAN's, corrected by a fit to HSE06's own levels at 36 k-points. Near the edges the fit misses a point that is left out of it by about 2 meV, on average.", "The bands have a gap of 6.38 eV, against a gap of 5.24 eV in r²SCAN with spin–orbit coupling.", "Within 0.3 eV of their top, the valence bands have maxima at a point near k = (0, 0, 0.33) (2 valleys), at M (one valley, 0.06 eV lower), at A (one valley, 0.10 eV lower), at H (2 valleys, in one spin–orbit branch, 0.13 eV lower) and further off at other points. Here k is in the reciprocal axes of the conventional cell. Valleys with a barrier of under 15 meV between them count as one. Where the coupling parts the spins, a valley that is named for a point may lie beside it.", "The highest power factor is sought among the dopings of 10¹⁷ to 10²¹ per cm³ that give the coefficient the carriers' own sign, and leave the Fermi level within 0.5 eV of the gap. At 600 and 900 K it is still rising at one of those limits."]}, "run_times": {"this_property": ["r²SCAN+SOC single point with band energies, 3 runs (23 atoms, 36 k-points): from 19 s (bands at 6 k-points) to 71 s (bands at 66 k-points) on 16 vCPUs (AMD EPYC), summing to 2.0 min.", "Gaussian-process model of a hybrid's correction to the bands, 3 runs: 1 s each on 4 vCPUs (Intel Xeon), summing to 3 s.", "HSE06+SOC single point with band energies, 2 runs (23 atoms, 16 k-points, light settings): 5.7 min (bands at 12 k-points) and 7.8 min (bands at 18 k-points) on 16 vCPUs (AMD EPYC).", "BoltzTraP2, band interpolation and Boltzmann transport (23 atoms, 34 bands, 53 irreducible k-points): 8 s on 4 vCPUs (AMD EPYC).", "BoltzTraP2, band interpolation and search for valleys (23 atoms, 34 bands, 53 irreducible k-points): 3 s on 4 vCPUs (AMD EPYC).", "Together these used 4.1 vCPU-hours."]}}